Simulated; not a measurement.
{"formula": "BaSiO3", "space_group": "R-3m", "property": "infrared spectrum", "method": {"name": "r²SCAN, from the harmonic vibrations at Γ and the Born charges", "program": "dft", "known_error": "In our tests of r²SCAN on 200 measured infrared and Raman lines of 41 crystals, half of the frequencies were within 1.6% and nine in ten within 7%, soft ones worst, but no intensity was compared with a measurement."}, "notes": ["By symmetry, the optical modes are 4A1g + 5Eg, seen in Raman spectra alone; 7A2u + 9Eu, seen in infrared spectra alone; and 2A1u + A2g, seen in neither.", "Only a few kinds of bond are examined in naming a mode's motion, so it may also stretch others.", "The lines are at their harmonic, transverse frequencies. Stability away from Γ wasn't calculated. Intensities are areas, averaged over directions and for a mole of the formula as it's written. A relative one has the largest as 100, and is null where symmetry forbids the line. Brackets give the direction of the field that is absorbed. Only the main shares of the kinetic energy are given.", "The remaining notes are on the crystal's structure and ground state.", "A real form can lie above another if it is made at high pressure or temperature. DFT can also misrank two forms, as r²SCAN puts rutile above anatase, and hcp Co above bcc.", "The gap in r²SCAN is typically 20 to 30% too narrow, by our tests."], "values": {"infrared_active_lines": 16, "strongest_line_cm-1": 396, "its_intensity_km_per_mol": 1503, "total_intensity_km_per_mol": 4563, "highest_polar_longitudinal_frequency_cm-1": 813, "lines": [{"frequency_cm-1": 111, "symmetry": "A2u (∥ c)", "relative_intensity": 1, "raman_active": false, "kinetic_energy": "Ba 87%"}, {"frequency_cm-1": 121, "symmetry": "Eu (⊥ c)", "relative_intensity": 2, "raman_active": false, "kinetic_energy": "Ba 84%"}, {"frequency_cm-1": 123, "symmetry": "A1g", "relative_intensity": null, "raman_active": true, "kinetic_energy": "Ba 99%"}, {"frequency_cm-1": 135, "symmetry": "Eg", "relative_intensity": null, "raman_active": true, "kinetic_energy": "Ba 98%"}, {"frequency_cm-1": 151, "symmetry": "Eu (⊥ c)", "relative_intensity": 55, "raman_active": false, "kinetic_energy": "O 79%", "motion": "stretches Si–O"}, {"frequency_cm-1": 157, "symmetry": "A2u (∥ c)", "relative_intensity": 8, "raman_active": false, "kinetic_energy": "Ba 48%, O 34%, Si 18%"}, {"frequency_cm-1": 202, "symmetry": "Eu (⊥ c)", "relative_intensity": 22, "raman_active": false, "kinetic_energy": "O 45%, Ba 33%, Si 21%"}, {"frequency_cm-1": 258, "symmetry": "Eu (⊥ c)", "relative_intensity": 20, "raman_active": false, "kinetic_energy": "Si 54%, O 39%"}, {"frequency_cm-1": 267, "symmetry": "A1u", "relative_intensity": null, "raman_active": false, "kinetic_energy": "O 100%"}, {"frequency_cm-1": 269, "symmetry": "A2g", "relative_intensity": null, "raman_active": false, "kinetic_energy": "O 100%"}, {"frequency_cm-1": 307, "symmetry": "Eg", "relative_intensity": null, "raman_active": true, "kinetic_energy": "O 74%, Si 24%"}, {"frequency_cm-1": 367, "symmetry": "A1u", "relative_intensity": null, "raman_active": false, "kinetic_energy": "O 100%"}, {"frequency_cm-1": 373, "symmetry": "Eu (⊥ c)", "relative_intensity": 0, "raman_active": false, "kinetic_energy": "O 67%, Si 33%", "motion": "stretches Si–O"}, {"frequency_cm-1": 396, "symmetry": "A2u (∥ c)", "relative_intensity": 100, "raman_active": false, "kinetic_energy": "Si 60%, O 40%", "motion": "stretches Si–O"}, {"frequency_cm-1": 403, "symmetry": "Eg", "relative_intensity": null, "raman_active": true, "kinetic_energy": "O 79%, Si 21%", "motion": "stretches Si–O"}, {"frequency_cm-1": 411, "symmetry": "Eu (⊥ c)", "relative_intensity": 7, "raman_active": false, "kinetic_energy": "O 95%"}, {"frequency_cm-1": 445, "symmetry": "A2u (∥ c)", "relative_intensity": 0, "raman_active": false, "kinetic_energy": "O 94%"}, {"frequency_cm-1": 506, "symmetry": "A1g", "relative_intensity": null, "raman_active": true, "kinetic_energy": "Si 58%, O 42%"}, {"frequency_cm-1": 554, "symmetry": "Eu (⊥ c)", "relative_intensity": 12, "raman_active": false, "kinetic_energy": "O 94%", "motion": "stretches Si–O"}, {"frequency_cm-1": 555, "symmetry": "Eg", "relative_intensity": null, "raman_active": true, "kinetic_energy": "Si 52%, O 48%"}, {"frequency_cm-1": 599, "symmetry": "Eu (⊥ c)", "relative_intensity": 2, "raman_active": false, "kinetic_energy": "O 97%"}, {"frequency_cm-1": 600, "symmetry": "Eg", "relative_intensity": null, "raman_active": true, "kinetic_energy": "O 98%"}, {"frequency_cm-1": 634, "symmetry": "A2u (∥ c)", "relative_intensity": 0, "raman_active": false, "kinetic_energy": "O 71%, Si 28%", "motion": "stretches Si–O"}, {"frequency_cm-1": 653, "symmetry": "Eu (⊥ c)", "relative_intensity": 73, "raman_active": false, "kinetic_energy": "Si 53%, O 47%", "motion": "stretches Si–O"}, {"frequency_cm-1": 698, "symmetry": "A1g", "relative_intensity": null, "raman_active": true, "kinetic_energy": "O 59%, Si 41%", "motion": "stretches Si–O"}, {"frequency_cm-1": 759, "symmetry": "A2u (∥ c)", "relative_intensity": 0, "raman_active": false, "kinetic_energy": "O 99%", "motion": "stretches Si–O"}, {"frequency_cm-1": 775, "symmetry": "A1g", "relative_intensity": null, "raman_active": true, "kinetic_energy": "O 99%", "motion": "stretches Si–O"}, {"frequency_cm-1": 802, "symmetry": "A2u (∥ c)", "relative_intensity": 1, "raman_active": false, "kinetic_energy": "Si 67%, O 33%", "motion": "stretches Si–O"}]}, "structure": {"cell": {"a": 5.552, "c": 19.967}, "sites": [["Ba", "3a", 0, 0, 0], ["Ba", "6c", 0, 0, 0.2135], ["Si", "3b", 0, 0, 0.5], ["Si", "6c", 0, 0, 0.3806], ["O", "9e", 0.5, 0, 0], ["O", "18h", 0.1413, 0.8587, 0.5583]], "relaxed_in": "r²SCAN", "starting_structure": "a calculated one from the Materials Project"}, "ground_state": {"method": "r²SCAN", "program": "dft", "energy_above_hull_meV_per_atom": 256, "magnetic_order": "none"}, "notes_on_the_results": {"notes": ["The Born charges, as means over directions and each element's atoms, are 2.88 for Ba, 3.82 for Si and −2.23 for O. A line's dipole needn't follow from the mean Born charges, since their principal values run from −3.42 to −1.80 for O.", "The remaining notes are on the crystal's structure and ground state.", "The crystal lies 256 meV per atom above another structure of this formula, one from the Materials Project in space group C2/c."]}, "run_times": {"this_property": ["r²SCAN DFPT Γ-point phonons, permittivity and Born charges with their ground state (15 atoms, 4×4×4 k-mesh, further k-points of its own for the field's response): 27 s on 16 vCPUs (AMD EPYC)."]}}